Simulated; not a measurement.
{"material": "amorphous SiO₂/largely crystalline HfO₂ with an oxide layer of 50% In and 50% Ti", "family": "dipole layers between amorphous silica and largely crystalline hafnia", "design": {"dopant": "In", "codopant": "Ti", "share": 50}, "added_cations_1e14_per_cm2": {"In": 3.63, "Ti": 3.63}, "method": "Learned potentials made this structure. NEP89 quenched the two films, and PET-MAD relaxed them, and then, with every mass set to 25 u, melted the middle of the stack at 5000 K, held it at 3200 K for 4.5 ps, cooled it to 1400 K in 9 ps and then to 100 K, and relaxed it. r²SCAN at 500 eV (PAW, Γ point, dipole correction) then relaxed it for up to 12 steps, towards 0.12 eV/Å. Atoms tagged 0 stayed where the potentials put them, and those tagged 2 moved as one body. The undoped stacks' and crystalline oxides' values were calculated beforehand in the DFT code, with the same PAW files. A threshold shift is the vacuum step of a blank, which is the same stack with a layer of HfO₂, less this stack's.", "check_against_measurements": "This method missed its check: for six elements, differences between mean shifts were 0.32 V off, where 0.25 was allowed and predicting no change gives 0.44. That supports a large change's direction, and not its size. The other quantities are unchecked. No measured shift was compared for In. Measured with Ti alone, in other stacks: about +0.25 V for 1 nm of its oxide (Maeng et al., Applied Physics Letters 96, 082905, 2010).", "limits": "There is no silicon channel, gate metal or fixed charge, and the layer was put at the interface by hand. The potentials have no explicit long-range electrostatics. PET-MAD's energies favour large dipoles more than r²SCAN's do, so it probably exaggerates differences between layers. The slab's free faces can set its gap. The melt's height is fixed by an assumed volume for each oxide, which the added thickness mostly repeats.", "note": "This is one small glass. Its step scatters from glass to glass by 0.6 to 1.2 V, depending on the layer, so only the mean of many is a prediction. A state's shares are as the DFT code divides it among the atoms, and another division would give other shares.", "zero_of_the_shifts": "The blank only adds HfO₂ to HfO₂, which should shift nothing, yet its vacuum step lies 0.26 ± 0.05 V from that of the stack with no layer, for an unknown cause. So the zero of these shifts is unsure by about that much, and those from the blank were mostly more negative than the measured ones. This layer's mean shift is negative from the blank and positive from the stack with no layer, so the calculation doesn't show which way it moves a threshold.", "threshold_shift_of_all_cells_V": {"mean": -0.048, "standard_error": 0.059, "cells": 126, "mean_from_the_stack_with_no_layer": 0.223}, "r2SCAN": {"vacuum_step_hafnia_less_silica_eV": -1.899, "slab_gap_eV": 3.359, "highest_filled_state_shares": {"O": 0.92, "Si": 0.0, "Hf": 0.02, "In": 0.01, "Ti": 0.05}, "lowest_empty_state_shares": {"O": 0.38, "Si": 0.02, "Hf": 0.01, "In": 0.36, "Ti": 0.22}, "threshold_shift_V": -0.1, "largest_force_left_eV_per_angstrom": 0.068, "dopants": {"In": {"effective_coordination_number": 4.27, "oxygen_bond_angstrom": 2.089, "share_of_its_oxygens_on_Si": 0.31, "share_of_its_oxygens_on_Hf": 0.38}, "Ti": {"effective_coordination_number": 4.18, "oxygen_bond_angstrom": 1.871, "share_of_its_oxygens_on_Si": 0.12, "share_of_its_oxygens_on_Hf": 0.53}}, "Si_O_Si_bridges": 45, "oxygens_on_one_Si": 6, "O_O_bonds": 0}, "HSE06_on_that_structure": {"vacuum_step_hafnia_less_silica_eV": -1.995, "slab_gap_eV": 4.477}, "structure_from_the_learned_potentials": {"cell_angstrom": [10.5, 10.5, 29.0], "elements": "O O O O Si O O Si O O O Si O O Si O O Si O O O O O O O O O O Si O Si O Si O O Si O Si O O O O Si O Si O O Si O O Si Si Si O O Si O O O O O Si Si O Si Si O Si Si Si O O O O O O O O O O O Hf Hf O Hf Hf O O O O O O O O O O O O O Hf O Hf O Hf O O O Hf O O O O Hf O O O O O Hf O Hf O Hf Hf Hf Hf Hf Hf Hf Hf O O O Hf Hf O O Hf O O O Hf O Hf O O O O O In O In Ti In Ti O In O O O Ti O O Ti O O", "tags": "1011110101001111001100110100100110001000100101010101011100000001010010011121111122212121112221212222221212111222111122121121111121221222222211121111111111111111111111", "positions_angstrom": [[1.91, 8.34, 13.79], [8.316, 8.392, 5.634], [5.419, 3.769, 11.594], [9.775, 1.911, 12.142], [10.373, 2.778, 10.923], [8.575, 5.123, 12.616], [6.318, 6.711, 5.455], [4.782, 2.319, 11.859], [1.421, 1.264, 5.709], [6.102, 10.164, 10.713], [6.534, 1.057, 6.134], [5.37, 5.598, 6.147], [3.705, 9.657, 10.267], [4.262, 5.401, 9.953], [8.713, 8.988, 11.737], [0.351, 6.564, 12.703], [9.181, 1.003, 5.775], [1.27, 0.757, 9.006], [5.473, 9.299, 13.255], [7.91, 10.18, 12.47], [0.269, 9.429, 5.91], [5.67, 9.144, 5.942], [6.759, 6.116, 14.193], [3.079, 7.544, 8.913], [2.613, 5.385, 7.75], [6.238, 6.176, 11.564], [7.86, 4.992, 8.311], [8.038, 2.604, 7.492], [4.875, 5.291, 11.462], [3.978, 0.631, 5.91], [2.709, 4.539, 6.366], [8.187, 7.63, 12.428], [2.502, 8.669, 9.918], [3.137, 3.019, 6.663], [5.168, 0.045, 8.207], [8.206, 8.943, 8.534], [1.298, 9.715, 9.534], [0.126, 0.5, 6.293], [1.202, 4.577, 5.774], [2.591, 0.856, 8.079], [0.421, 4.132, 11.784], [9.595, 8.329, 7.955], [6.825, 8.054, 6.216], [3.805, 5.677, 12.574], [2.78, 1.459, 6.578], [4.456, 1.64, 10.395], [8.992, 4.563, 5.972], [7.364, 6.282, 12.714], [10.44, 6.802, 5.981], [3.522, 2.547, 12.866], [10.389, 5.257, 6.454], [0.982, 8.062, 12.473], [3.793, 6.082, 8.591], [9.548, 6.008, 10.38], [9.35, 3.472, 9.874], [6.295, 10.343, 12.34], [3.939, 5.173, 5.478], [8.042, 10.459, 7.968], [7.034, 8.044, 7.845], [0.086, 0.824, 7.905], [4.993, 6.322, 7.547], [9.786, 8.22, 6.34], [7.77, 4.099, 6.962], [8.43, 8.924, 10.134], [9.235, 4.966, 9.181], [4.859, 0.158, 9.808], [6.305, 4.276, 6.303], [5.329, 0.082, 6.584], [9.982, 5.495, 11.877], [7.97, 1.132, 6.857], [10.423, 5.112, 8.089], [1.986, 7.896, 11.231], [1.942, 6.882, 19.398], [9.832, 1.667, 17.939], [5.707, 6.957, 23.491], [9.891, 6.843, 19.772], [4.607, 3.414, 19.832], [4.067, 7.431, 15.793], [7.568, 5.272, 17.844], [9.335, 6.561, 16.276], [8.47, 1.705, 21.728], [1.75, 8.702, 23.117], [4.336, 10.453, 22.018], [4.596, 6.99, 19.776], [9.584, 3.455, 22.018], [6.053, 5.252, 19.385], [5.748, 5.2, 21.535], [1.948, 3.484, 19.648], [7.431, 3.268, 16.117], [7.191, 10.426, 19.756], [8.149, 6.951, 23.543], [2.897, 10.453, 23.541], [3.221, 5.204, 21.729], [7.127, 3.43, 19.557], [0.456, 6.955, 23.489], [9.84, 3.434, 19.877], [5.707, 3.453, 23.492], [0.499, 8.701, 21.532], [2.898, 3.453, 23.545], [1.749, 5.203, 23.117], [8.148, 10.452, 23.541], [7.002, 8.702, 23.118], [4.296, 3.024, 15.866], [1.75, 1.701, 23.117], [10.185, 4.72, 17.76], [0.498, 5.204, 21.531], [9.876, 10.496, 19.92], [0.839, 8.653, 19.42], [4.68, 8.781, 17.894], [3.22, 1.704, 21.728], [8.472, 8.702, 21.728], [8.469, 5.204, 21.727], [8.557, 3.345, 18.123], [2.244, 1.766, 17.883], [3.19, 10.232, 15.976], [6.077, 0.54, 15.546], [8.148, 3.454, 23.544], [5.748, 1.695, 21.535], [3.476, 6.987, 17.933], [0.497, 1.694, 21.533], [3.414, 3.453, 18.133], [4.604, 10.499, 19.842], [7.0, 1.701, 23.119], [6.007, 8.708, 19.407], [3.312, 10.481, 18.085], [0.808, 5.132, 19.405], [0.775, 1.726, 19.392], [8.634, 7.115, 18.118], [4.335, 3.454, 22.021], [6.023, 1.638, 19.508], [2.898, 6.952, 23.542], [5.748, 8.701, 21.535], [4.8, 1.685, 17.874], [9.586, 10.454, 22.016], [7.0, 5.203, 23.119], [3.22, 8.703, 21.728], [0.457, 3.455, 23.487], [4.336, 6.955, 22.018], [5.708, 10.454, 23.491], [0.456, 10.453, 23.489], [2.107, 4.713, 14.816], [8.654, 10.425, 18.315], [9.917, 8.781, 18.05], [9.586, 6.954, 22.016], [7.315, 1.538, 17.834], [4.674, 5.223, 17.907], [7.127, 6.987, 19.623], [1.38, 7.002, 15.981], [1.874, 10.438, 19.585], [10.391, 2.768, 13.845], [0.295, 9.89, 15.719], [3.08, 6.502, 14.249], [5.975, 2.06, 16.327], [4.917, 9.312, 15.219], [1.66, 9.002, 15.734], [1.007, 1.912, 10.119], [7.971, 5.182, 15.501], [2.146, 5.062, 17.578], [2.138, 8.75, 17.747], [5.86, 1.388, 12.645], [0.621, 5.407, 16.164], [1.54, 2.078, 14.782], [7.436, 8.767, 17.821], [2.968, 3.06, 14.541], [10.293, 9.102, 12.131], [9.92, 4.312, 15.054]]}, "structure_after_r2SCAN": {"cell_angstrom": [10.5, 10.5, 29.0], "elements": "O O O O Si O O Si O O O Si O O Si O O Si O O O O O O O O O O Si O Si O Si O O Si O Si O O O O Si O Si O O Si O O Si Si Si O O Si O O O O O Si Si O Si Si O Si Si Si O O O O O O O O O O O Hf Hf O Hf Hf O O O O O O O O O O O O O Hf O Hf O Hf O O O Hf O O O O Hf O O O O O Hf O Hf O Hf Hf Hf Hf Hf Hf Hf Hf O O O Hf Hf O O Hf O O O Hf O Hf O O O O O In O In Ti In Ti O In O O O Ti O O Ti O O", "tags": "1011110101001111001100110100100110001000100101010101011100000001010010011121111122212121112221212222221212111222111122121121111121221222222211121111111111111111111111", "positions_angstrom": [[1.942, 8.293, 13.595], [8.316, 8.392, 5.634], [5.499, 3.708, 11.58], [9.684, 1.764, 11.986], [10.332, 2.733, 10.874], [8.508, 5.124, 12.646], [6.318, 6.711, 5.455], [4.796, 2.271, 11.761], [1.421, 1.264, 5.709], [6.084, 10.098, 10.69], [6.534, 1.057, 6.134], [5.37, 5.598, 6.147], [3.664, 9.663, 10.285], [4.265, 5.29, 9.885], [8.676, 8.982, 11.724], [0.338, 6.495, 12.685], [9.181, 1.003, 5.775], [1.27, 0.757, 9.006], [5.469, 9.118, 13.143], [7.875, 10.165, 12.474], [0.269, 9.429, 5.91], [5.67, 9.144, 5.942], [6.65, 6.108, 14.106], [3.136, 7.562, 8.888], [2.613, 5.385, 7.75], [6.239, 6.144, 11.439], [7.86, 4.992, 8.311], [8.038, 2.604, 7.492], [4.906, 5.21, 11.372], [3.978, 0.631, 5.91], [2.709, 4.539, 6.366], [8.145, 7.626, 12.404], [2.488, 8.66, 9.875], [3.137, 3.019, 6.663], [5.168, 0.045, 8.207], [8.206, 8.943, 8.534], [1.29, 9.708, 9.506], [0.126, 0.5, 6.293], [1.202, 4.577, 5.774], [2.591, 0.856, 8.079], [0.341, 4.038, 11.798], [9.595, 8.329, 7.955], [6.825, 8.054, 6.216], [3.807, 5.585, 12.445], [2.78, 1.459, 6.578], [4.516, 1.629, 10.293], [8.992, 4.563, 5.972], [7.29, 6.303, 12.645], [10.44, 6.802, 5.981], [3.437, 2.495, 12.613], [10.389, 5.257, 6.454], [0.935, 7.994, 12.356], [3.793, 6.082, 8.591], [9.52, 5.968, 10.416], [9.336, 3.453, 9.828], [6.249, 10.254, 12.317], [3.939, 5.173, 5.478], [8.042, 10.459, 7.968], [7.034, 8.044, 7.845], [0.086, 0.824, 7.905], [4.993, 6.322, 7.547], [9.786, 8.22, 6.34], [7.77, 4.099, 6.962], [8.412, 8.925, 10.129], [9.235, 4.966, 9.181], [4.854, 0.116, 9.787], [6.305, 4.276, 6.303], [5.329, 0.082, 6.584], [9.941, 5.408, 11.899], [7.97, 1.132, 6.857], [10.423, 5.112, 8.089], [1.887, 7.79, 11.087], [2.041, 6.641, 19.106], [9.942, 1.423, 17.538], [5.819, 6.688, 23.107], [9.986, 6.582, 19.413], [4.719, 3.148, 19.462], [4.042, 7.08, 15.566], [7.646, 4.979, 17.466], [9.344, 6.288, 15.869], [8.582, 1.437, 21.345], [1.862, 8.434, 22.733], [4.448, 10.185, 21.634], [4.709, 6.764, 19.381], [9.695, 3.187, 21.634], [6.162, 4.978, 19.01], [5.86, 4.932, 21.151], [2.042, 3.236, 19.274], [7.432, 2.983, 15.699], [7.315, 10.15, 19.341], [8.261, 6.683, 23.16], [3.009, 10.185, 23.158], [3.333, 4.935, 21.346], [7.24, 3.163, 19.201], [0.568, 6.687, 23.105], [9.938, 3.159, 19.49], [5.819, 3.184, 23.109], [0.611, 8.433, 21.148], [3.009, 3.184, 23.161], [1.861, 4.934, 22.733], [8.26, 10.184, 23.158], [7.114, 8.434, 22.735], [4.289, 2.785, 15.591], [1.862, 1.433, 22.734], [10.251, 4.544, 17.448], [0.61, 4.935, 21.147], [9.973, 10.233, 19.513], [0.929, 8.4, 19.062], [4.84, 8.576, 17.443], [3.332, 1.436, 21.345], [8.584, 8.434, 21.344], [8.581, 4.936, 21.343], [8.653, 3.089, 17.763], [2.343, 1.513, 17.533], [3.233, 9.974, 15.678], [6.168, 0.199, 15.333], [8.26, 3.186, 23.161], [5.86, 1.427, 21.152], [3.542, 6.68, 17.592], [0.609, 1.426, 21.149], [3.512, 3.21, 17.775], [4.724, 10.21, 19.47], [7.112, 1.433, 22.736], [6.123, 8.451, 19.005], [3.406, 10.24, 17.753], [0.927, 4.903, 19.058], [0.871, 1.475, 19.008], [8.73, 6.841, 17.745], [4.447, 3.186, 21.638], [6.148, 1.368, 19.13], [3.009, 6.684, 23.159], [5.86, 8.433, 21.151], [4.891, 1.424, 17.536], [9.698, 10.186, 21.632], [7.112, 4.935, 22.736], [3.332, 8.435, 21.344], [0.569, 3.187, 23.103], [4.447, 6.687, 21.635], [5.82, 10.186, 23.107], [0.568, 10.185, 23.105], [2.016, 4.463, 14.562], [8.774, 10.157, 17.887], [10.022, 8.481, 17.672], [9.698, 6.686, 21.632], [7.431, 1.303, 17.465], [4.782, 4.944, 17.556], [7.236, 6.72, 19.232], [1.337, 6.812, 15.615], [1.972, 10.189, 19.235], [10.311, 2.291, 13.808], [0.294, 9.808, 15.492], [2.903, 6.322, 14.038], [6.013, 1.779, 15.963], [5.005, 8.925, 15.125], [1.644, 8.857, 15.488], [1.024, 1.919, 10.105], [7.935, 4.908, 15.129], [2.249, 4.882, 17.256], [2.244, 8.477, 17.435], [5.763, 1.29, 12.635], [0.564, 5.194, 15.822], [1.577, 1.761, 14.586], [7.545, 8.488, 17.412], [2.919, 2.854, 14.318], [10.26, 9.06, 12.095], [9.886, 3.962, 14.86]]}, "run_times": ["melt and quench of 2 cells with the learned potential PET-MAD, 64 runs (166 atoms): 2,006 to 6,057 s each on 4 vCPUs (AMD EPYC, Intel Xeon).", "r²SCAN relaxation, 127 runs (166 atoms): 87 to 971 s each on 16 vCPUs (AMD EPYC, Intel Xeon).", "HSE06 single point, 4 runs (166 atoms): 554 to 1,938 s each on 16 vCPUs (AMD EPYC, Intel Xeon)."]}